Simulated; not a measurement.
{"formula": "ScPS4", "space_group": "P-1", "property": "core-level shift in X-ray photoemission", "of": {"line": "S 2p", "reference": "2H-TaS₂, in space group 194"}, "method": {"name": "r²SCAN without spin–orbit coupling, with a core electron taken out of one atom in a supercell of 48 atoms, and the valence electrons relaxed (ΔSCF). Our own script subtracts the reference crystal's result", "program": "VASP 6.6.1, with our DFT code and pydefect 0.10.1 for a charged supercell's images", "known_error": "In our tests on 31 lines of mostly covalent crystals with a gap and no oxygen or halogen, it missed the measured shifts by 0.3 eV on average, usually too high, and by about 0.9 in diamond, AlN and ZnS, while in ionic oxides most shifts were about 1 eV too high."}, "notes": ["The hole leaves the supercell charged. The screening part includes a correction of +0.38 eV for its periodic images, with the electrons' permittivity of 4.4 to 6.5 that our DFT code gives in r²SCAN.", "Counted from the valence band's top, as the known error's measurements of such crystals are too, a shift tells as much of that top as of the atom's charge. Counted from the Fermi level, as most spectra are, the line would lie higher by up to that top's real distance from the conduction band. The top is r²SCAN's, whose error differs between kinds of state, so a small shift between two crystals with unlike tops may be the functional's.", "The sites of S are numbered as the structure lists them, and a value without a site is the mean over its atoms.", "A positive shift is a higher binding energy than the reference's. The initial-state part is from the level's depth in the ground state, and the screening part is positive where the hole is screened less well than in the reference. Satellites, vibrations and surfaces are left out.", "The level's depth is from the crystal's own cell, and the screening part from two runs of the supercell with the same settings, with the hole and without. There the hole's atom is a species of its own, and the others may have softer PAW files.", "The reference was calculated at its measured structure.", "The remaining notes are on the crystal's structure and ground state.", "The gap in r²SCAN+rVV10 is typically 20 to 30% too narrow, by our tests."], "structure": {"cell": {"a": 6.199, "b": 6.452, "c": 6.679, "alpha": 85.72, "beta": 88.61, "gamma": 81.59}, "sites": [["Sc", "2i", 0.2056, 0.1967, 0.0648], ["P", "2i", 0.3095, 0.7653, 0.8086], ["S", "2i", 0.0835, 0.0285, 0.7451], ["S", "2i", 0.1161, 0.5366, 0.7827], ["S", "2i", 0.4031, 0.7817, 0.0998], ["S", "2i", 0.423, 0.2612, 0.3677]], "relaxed_in": "r²SCAN+rVV10", "starting_structure": "a calculated one from the Materials Project"}, "values": {"binding_energy_from_the_valence_band_top_eV": 160.96, "binding_energy_shift_eV": 0.15, "initial_state_part_eV": -0.65, "screening_part_eV": 0.81, "binding_energy_from_the_valence_band_top_by_site_eV": {"S1": 161.03, "S2": 160.98, "S3": 161.02, "S4": 160.82}, "binding_energy_shift_by_site_eV": {"S1": 0.22, "S2": 0.17, "S3": 0.21, "S4": 0.01}, "initial_state_part_by_site_eV": {"S1": -0.58, "S2": -0.6, "S3": -0.59, "S4": -0.84}, "screening_part_by_site_eV": {"S1": 0.8, "S2": 0.77, "S3": 0.8, "S4": 0.85}, "counted_from": "the valence band's top", "reference_counted_from": "the Fermi level"}, "ground_state": {"method": "r²SCAN+rVV10", "program": "our DFT code", "energy_above_hull_meV_per_atom": 0, "magnetic_order": "none"}, "run_times": {"this_property": ["Our DFT code, r²SCAN DFPT permittivity and Born charges with their ground state (12 atoms, 90 k-points, 144-point k-mesh for the field's response in a reduced basis): 2.6 min on 16 vCPUs (Intel Xeon).", "pydefect, image-charge correction: 2 s on 4 vCPUs (AMD EPYC).", "Its runs, timed or not, include those on its reference."]}}